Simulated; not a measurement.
{"formula": "Sc3Pd2PtIn3", "space_group": "P-62m", "property": "orbital make-up of the electronic states", "method": {"name": "r²SCAN, with Löwdin's projections of the states", "program": "our DFT code", "known_error": "In our tests on 61 crystals, our DFT code and VASP agreed within 0.05 eV on a centre and 1 point on a share nine times in ten, but another choice of orbitals often changes a share by 10 to 60% of itself, and typically moves a centre by 0.1 eV, or by 0.3 for an early metal's d and 0.7 for a metal's p."}, "notes": ["Our DFT code projects the states on free atoms' orbitals, made orthogonal by Löwdin's method, and our own script averages over energy, so counts and shares are approximate.", "A shell's centre is the mean energy of the middle 80% of its filled states, over all its element's atoms, and its marks are the means around their 10% and 90% points. Its count includes its share of the bonds, so a formally empty shell has one too.", "Energies are from the Fermi level, and states are counted down to −12 eV, or −17 for Sc 3d, In 5s and In 5p. A shell may have gaps between its marks, so its centre is a mean and needn't be a level. Weight in a distant band can pull a mark far out, and the centre too.", "Densities of states are of both spins, and are converged to about 5%, except beside narrow peaks and in dips. Those at the Fermi level are averaged over about 0.1 eV, so beside a steep edge they take in its tail.", "The rest of the states lies in shells that aren't named, such as most elements' outer s, or in no orbital, as between the atoms. Most metals' empty p shells aren't projected on, so their neighbours' counts and shares take in part of that weight.", "The d shell of Sc is wide enough to take in part of the neighbours' states, so its weight in the filled states and at the Fermi level can be too high.", "These states are calculated without spin–orbit coupling, which would split In 5p and Pt 5d."], "structure": {"cell": {"a": 7.592, "c": 3.512}, "sites": [["Sc", "3f", 0.3939, 0, 0], ["Pd", "2d", "1/3", "2/3", 0.5], ["Pt", "1a", 0, 0, 0], ["In", "3g", 0.7242, 0, 0.5]], "relaxed_in": "r²SCAN", "starting_structure": "a calculated one from the Open Quantum Materials Database"}, "values": {"filled_shells": {"Sc 3d": {"electrons_per_atom": 1.7, "centre_eV": -1.93, "lower_mark_eV": -5.0, "upper_mark_eV": -0.2}, "Pd 4d": {"electrons_per_atom": 9.3, "centre_eV": -3.36, "lower_mark_eV": -4.1, "upper_mark_eV": -2.4}, "Pt 5d": {"electrons_per_atom": 9.0, "centre_eV": -3.49, "lower_mark_eV": -4.9, "upper_mark_eV": -2.0}, "In 5s": {"electrons_per_atom": 1.2, "centre_eV": -5.94, "lower_mark_eV": -8.1, "upper_mark_eV": -1.8}, "In 5p": {"electrons_per_atom": 2.4, "centre_eV": -2.66, "lower_mark_eV": -5.9, "upper_mark_eV": -0.3}}, "states_at_the_fermi_level_per_eV_per_atom": 0.84, "mean_states_per_eV_per_atom_in_ranges_from_the_fermi_level": {"−1.5 to 0 eV": 0.55, "−0.3 to 0 eV": 0.68, "0 to 0.3 eV": 0.6, "0 to 1.5 eV": 0.53}, "shares_at_the_fermi_level_percent": {"Sc 3d": 47, "In 5p": 33, "Pd 4d": 5, "Pt 5d": 4, "In 5s": 1, "the rest": 10}, "states_at_the_fermi_level_per_eV_per_atom_of_its_element": {"Sc 3d": 1.19, "Pd 4d": 0.17, "Pt 5d": 0.32, "In 5s": 0.023, "In 5p": 0.83}}, "ground_state": {"method": "r²SCAN", "program": "our DFT code", "energy_above_hull_meV_per_atom": 42, "magnetic_order": "none"}, "notes_on_the_results": {"notes": ["Within 1.5 eV of the Fermi level the density of states, per eV and atom and averaged over about 0.1 eV, is highest (1.05) at the upper end of that range. Within 1.5 eV of the Fermi level it is lowest (0.25) at +0.55 eV."]}, "run_times": {"this_property": ["Our DFT code, r²SCAN single point with density of states (9 atoms, 360 k-points, 1,900-point k-mesh for the density of states): 28 s on 16 vCPUs (AMD EPYC)."]}}